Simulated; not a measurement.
{"formula": "In3Bi", "space_group": "P4/mmm", "property": "optical response and colour of a metal", "method": {"name": "r²SCAN+rVV10", "program": "dft", "known_error": "In our tests on 21 metals, its reflectance near 633 nm missed the measured one by 4 percentage points in the median, but by 19 to 28 in copper, TiN and AuAl₂, and in an earlier test by 38 in VN."}, "notes": ["The spectrum is that of independent particles, without local fields or spin–orbit coupling. The free electrons' damping isn't calculated, but taken as 0.1 eV. The transitions between bands are smeared by 0.1 eV, and their lifetimes, which would smooth peaks and dips, are left out.", "A reflectance is a flat surface's at normal incidence, and the colour is that of its mirror reflection in daylight. They and ε are means over polarisations. The film is free-standing and has that mean ε, and the sunlight is AM1.5G. The sphere is far smaller than the wavelength, and a value for a range is a mean over photon energy. The dip is the lowest clear local minimum from 390 to 750 nm, and its place is only rough.", "The lowest plasmon is taken as the first energy at which ε₁ rises through zero with an ε₂ under 2, or under 5 if that zero is sharp. The strongest peak of energy loss can lie far higher. Over 8 eV ε₁ often grazes zero, so the plasmon can be many eV wide, and another zero could have counted. Its energy hasn't been tested against measurement."], "caution": "The crystal's structure or ground state is in some doubt; see the notes after the results.", "structure": {"cell": {"a": 4.812, "c": 4.78}, "sites": [["In", "1a", 0, 0, 0], ["In", "2e", 0, 0.5, 0.5], ["Bi", "1c", 0.5, 0.5, 0]], "relaxed_in": "r²SCAN+rVV10", "starting_structure": "a calculated one from the Alexandria database"}, "values": {"unscreened_plasma_energy_of_free_electrons_eV": 8.05, "least_unscreened_plasma_energy_over_polarisations_eV": 7.98, "lowest_plasmon_eV": 11.11, "interband_onset_eV": null, "reflectance_percent": {"450 nm": 79, "550 nm": 77, "633 nm": 82, "650 nm": 83}, "permittivity_at_633_nm": {"ε1": -26, "ε2": 17}, "dip_in_reflectance": {"wavelength_nm": 580, "reflectance_percent": 76}, "interband_ε2": {"0.5 eV": 141, "0.75 eV": 96, "1 eV": 58, "1.25 eV": 34, "1.5 eV": 31, "2 eV": 17, "3 eV": 12, "5 eV": 1.8}, "plasmonic_quality_−ε1/ε2_at_633_nm": 1.5, "colour_CIELAB": {"L*": 91, "a*": 1, "b*": -1, "C*": 1}, "sunlight_absorbed_by_an_opaque_piece_percent": 16, "daylight_through_a_10_nm_film_percent": 15, "absorption_of_a_small_sphere_in_water_um2_per_um3": {"400 to 700 nm": 7.8, "700 to 1350 nm": 1.4}, "mean_interband_ε2_from_800_to_2500_nm": 67}, "ground_state": {"method": "r²SCAN+rVV10", "program": "dft", "energy_above_hull_meV_per_atom": 60, "magnetic_order": "none"}, "notes_on_the_results": {"notes": ["The free electrons' plasma energy is 8.05 eV (8.0 across c and 8.2 along c). With the transitions between bands, the lowest plasmon lies at 11.11 eV, where the mean ε₁ rises through zero and ε₂, with the free electrons' part, is 0.20.", "The mean ε₂ of the transitions between bands is already over 1 at 0.3 eV, the lowest energy that is looked at, so no onset is given. A clear window, in which it stays under 1 just above the plasmon, is looked for only where the plasmon lies under 5 eV.", "The absorption of a small sphere of it in water has no strong, clear peak between 0.5 and 5 eV, but rises to 61 μm² per μm³ by 5 eV. The sphere's plasmon needs ε₁ near −3.5 and a small ε₂.", "The remaining notes are on the crystal's structure and ground state.", "The crystal's structure is within 0.1 Å of space group Pm-3m.", "Another structure of this formula, one built by analogy with a form of Tl₃Bi, in space group P6_3/mmc, lies 9 meV per atom below the crystal."]}, "run_times": {"this_property": ["r²SCAN+rVV10 single point with independent-particle optics (4 atoms, 588 k-points, 294-point k-mesh for the optics, 59 bands, k·p interpolation between the k-points): 39 s on 4 vCPUs (Intel Xeon)."]}}